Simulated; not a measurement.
{"formula": "Ho5Re2O12", "space_group": "C2/m", "property": "relaxed structure and formation energy", "method": {"name": "r²SCAN", "program": "our DFT code", "known_error": "On compounds of trivalent lanthanides with 4f in the core in our tests, it missed measured volumes by 1.5% and five formation enthalpies by 0.1 eV per atom on average. Its competing phases and elements may have used any of our builds. Put on one zero, their energies agreed within 0.13 meV per atom in nine of ten, but about one magnetic run in fifty ended in another state."}, "notes": ["The values with spin–orbit coupling rest on a further run, with no atom moved and the spins started along c. All the others leave it out. In our tests on six compounds, our DFT code and VASP differed by 0.01 eV per atom on average in the coupling's effect on the formation energy.", "The hull is built from a list of measured and predicted phases of these elements, in the same method. Most of those were relaxed by a learned potential and then loosely by DFT, which in a few left the potential's cell as it was.", "A label such as Ho1 counts that element's sites, in the structure's order.", "The formation energy is relative to hcp Ho (taken without spin, though weak 5d moments would lower that metal by about 20 meV per atom in r²SCAN with 4f frozen), hcp Re and O₂ molecules.", "Our list of phases has no other structure of this formula, so none was compared.", "Ho is calculated as trivalent, with its 4f electrons held in the core, so their moment and levels are left out. Its PAW file is pslibrary's, regenerated with an added f projector that was set by agreement with VASP.", "Holding 4f in the core leaves false steps in formation energy from one lanthanide to the next. In our tests against measurement, and relative to La₂O₃, the sesquioxides in plain r²SCAN are bound too weakly by 0.4 eV for each Pr, 0.25 for Nd and 0.1 for Sm, and too strongly by up to 0.1 for Tb to Er and 0.2 for Tm. Gd's and Lu's, with 4f in the valence, are 0.15 and 0.2 too weak on that scale. The steps are smaller in alloys. The energy above the hull mostly cancels these steps. A frozen 4f shell overstates the lanthanides' contraction.", "Its values with spin–orbit coupling are our DFT code's without it, plus the changes that VASP finds in r²SCAN, since our DFT code can't add it with our PAW files that hold 4f electrons in the core.", "r²SCAN can choose the wrong magnetic order, or give one to a crystal that really has none."], "caution": "Some of these results are doubtful; see the notes after them.", "structure": {"cell": {"a": 12.307, "b": 5.594, "c": 7.457, "beta": 107.94}, "sites": [["Ho", "2a", 0, 0, 0], ["Ho", "4i", 0.3034, 0, 0.1413], ["Ho", "4i", 0.3143, 0, 0.6752], ["Re", "4h", 0, 0.2132, 0.5], ["O", "4i", -0.0013, 0, 0.7066], ["O", "4i", 0.4989, 0, 0.3224], ["O", "8j", 0.154, 0.2521, 0.0736], ["O", "8j", 0.1651, 0.2532, 0.5844]], "relaxed_in": "r²SCAN", "before_relaxation": {"source": "a measured one from the Crystallography Open Database", "space_group": "C2/m", "cell": {"a": 12.365, "b": 5.638, "c": 7.482, "beta": 107.73}, "sites": [["Ho", "2a", 0, 0, 0], ["Ho", "4i", 0.305, 0, 0.1411], ["Ho", "4i", 0.3142, 0, 0.6719], ["Re", "4h", 0, 0.2161, 0.5], ["O", "4i", 0.001, 0, 0.71], ["O", "4i", 0.499, 0, 0.323], ["O", "8j", 0.1511, 0.257, 0.074], ["O", "8j", 0.162, 0.26, 0.587]]}}, "values": {"formation_energy_eV_per_atom": -3.231, "energy_above_hull_meV_per_atom": 0, "band_gap_eV": 0.09, "gap_is_direct": true, "least_direct_gap_eV": 0.09, "density_g_per_cm3": 9.44, "volume_Å3_per_atom": 12.86, "magnetic_order_without_4f_moments": "ferromagnetic", "kind_of_order_is_decided_in_this_method": false, "net_moment_without_4f_moments_μB_per_formula_unit": 1.0, "formation_energy_with_spin_orbit_eV_per_atom": -3.212, "band_gap_with_spin_orbit_eV": 0.06, "dimensions_of_bonding": 3, "is_polar": false, "nearest_neighbours_Å": {"Re–O": 1.95, "Ho–O": 2.18}, "neighbours": {"Ho1": "6 O (2 at 2.18 and 4 at 2.29 Å) [HoO₆ octahedron, angles 76 to 104°]", "Ho2 and Ho3": "7 O at 2.25 to 2.45 Å", "Re": "6 O (4 at 1.95 and 2 at 2.08 Å) and 1 Re at 2.39 Å [ReO₆ octahedron, angles 79 to 105°]", "O1": "2 Re at 1.95 Å (75° apart) and 1 Ho at 2.18 Å", "O2": "2 Re at 2.08 Å (101° apart) and 2 Ho at 2.29 and 2.37 Å", "O3": "4 Ho at 2.25 to 2.30 Å", "O4": "1 Re at 1.95 Å and 3 Ho (1 at 2.25, 1 at 2.40 and 1 at 2.45 Å)"}, "shortest_distances_of_other_pairs_Å": {"Ho–Re": 3.37, "Ho–Ho": 3.51}, "lowest_mixture_of_other_formulas": [{"formula": "Ho2ReO5", "space_group": "P4/n", "share_of_atoms": 0.632, "formation_energy_eV_per_atom": -3.123, "structure_is_by_analogy": true}, {"formula": "Ho6ReO12", "space_group": "R-3", "share_of_atoms": 0.25, "formation_energy_eV_per_atom": -3.525, "structure_is_from": "the Materials Project"}, {"formula": "Ho2ReO6", "space_group": "P2/c", "share_of_atoms": 0.118, "formation_energy_eV_per_atom": -3.03, "structure_is_by_analogy": true}], "energy_above_that_mixture_meV_per_atom": -19}, "measured": ["Measured at an unlisted temperature: a = 12.365 Å, b = 5.638 Å, c = 7.482 Å and β = 107.73° (Jeitschko et al., Zeitschrift für anorganische und allgemeine Chemie 626, 80, 2000; COD 1526485). The relaxed volume is 1.7% smaller. In the measured cell, the relaxed fractional coordinates put every atom within 0.07 Å of its measured place.", "Measured: volume 13.07 Å³/atom (diffraction)."], "notes_on_the_results": {"notes": ["A learned potential took the relaxation's first steps, and DFT finished it. Its relaxation looked for no distortion of lower symmetry, except any that an order of spins or orbitals brings. A separate calculation of its harmonic phonons, in the same method, gave an imaginary mode. That may mean that the crystal would distort at 0 K, but in a metal or a magnet it can also be only an error of that calculation. These values are for the structure as given.", "Through its 6 O, Ho1 shares edges with 2 Ho, and corners with 8 Ho (Ho–O–Ho 120 to 124°) and 4 Re. Through its 7 O, Ho2 shares edges with 7 Ho and 2 Re, and corners with 3 Ho. Through its 7 O, Ho3 shares edges with 6 Ho and 2 Re, and corners with 3 Ho and 2 Re. Through its 6 O, Re shares edges with 4 Ho and 2 Re, and corners with 4 Ho.", "The relaxed crystal is itself among the listed phases, one from the Materials Project, and the Materials Project or the COD lists a sample in its space group.", "The magnetic order is undecided, since the lowest states are too close to rank with confidence.", "The band gap is direct, at the zone-boundary point k = (0.5, 0.5, 0). Both edges of the gap belong to the majority spin. The valence bands are as high at the zone-boundary point k = (0.5, 0.5, −0.5), to within 0.01 eV. Here k is in the reciprocal axes of the conventional cell.", "In VASP's r²SCAN, the gap with spin–orbit coupling is 0.06 eV, against 0.10 eV without it. Its band edges weren't searched for again with spin–orbit coupling, so its gap with that may be too wide. Its two gaps alone don't show whether spin–orbit coupling has inverted the bands.", "In r²SCAN, a gap as narrow as this crystal's is often half the real one, or less."]}, "run_times": {"relaxation_and_ground_state": ["Our DFT code, r²SCAN single point, 2 runs (19 atoms): 15 s (120 k-points, light settings) and 23 s (36 k-points, spin-polarised) on 4 vCPUs (AMD EPYC).", "Our DFT code, r²SCAN single point, 18 runs (spin-polarised): from 11 s (19 atoms, 120 k-points, light settings) to 84 s (38 atoms, 120 k-points) on 16 vCPUs (AMD EPYC), summing to 9.5 min.", "Our DFT code, r²SCAN relaxation, 3 runs (spin-polarised, 6 steps): from 29 s (19 atoms, 200 k-points) to 70 s (38 atoms, 48 k-points) on 16 vCPUs (AMD EPYC), summing to 2.7 min.", "Our DFT code, r²SCAN single point (38 atoms, 60 k-points, spin-polarised, light settings): 29 s on 16 vCPUs (AMD EPYC).", "Our DFT code, r²SCAN single point with band energies, 3 runs (19 atoms, 405 k-points, spin-polarised): from 33 s (bands at 15 k-points) to 60 s (bands at 286 k-points) on 16 vCPUs (AMD EPYC), summing to 2.1 min."]}}